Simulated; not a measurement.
{"formula": "Si3N4", "space_group": "P6_3/m", "property": "elastic stiffness", "method": {"name": "r²SCAN, from the stresses under strains of about 1% with the atoms relaxed, at 0 K", "program": "dft", "known_error": "In our tests of r²SCAN on semiconductors and insulators without moments, the bulk modulus was typically 6% from the measured one (167 crystals), and the shear modulus 4%, mostly too high (57)."}, "notes": ["The constants are the independent ones, in Voigt's notation, with x along a and y in the plane of a and b.", "The first three moduli are a polycrystal's, as Hill's means of Reuss's and Voigt's bounds, and they give the sound speeds and the Debye temperature. The hydrostatic bulk modulus is a single crystal's, in the limit of zero pressure. The minimum conductivity is Cahill's estimate of what vibrations alone would carry in the same solid fully disordered, at high temperature, and isn't the crystal's.", "An elastically stable crystal can still have unstable vibrations.", "The remaining notes are on the crystal's structure and ground state.", "The gap in r²SCAN is typically 20 to 30% too narrow, by our tests."], "structure": {"cell": {"a": 7.606, "c": 2.906}, "sites": [["Si", "6h", 0.1754, 0.406, 0.25], ["N", "2c", "1/3", "2/3", 0.25], ["N", "6h", 0.3303, 0.2991, 0.25]], "relaxed_in": "r²SCAN", "starting_structure": "a measured one from the Crystallography Open Database"}, "values": {"bulk_modulus_GPa": 255, "shear_modulus_GPa": 131, "young_modulus_GPa": 336, "poisson_ratio": 0.28, "elastically_stable": true, "elastic_constants_GPa": {"C11": 438, "C12": 198, "C13": 113, "C33": 570, "C44": 109}, "density_g_per_cm3": 3.2, "hydrostatic_bulk_modulus_GPa": 255, "bulk_modulus_bounds_GPa": [255, 255], "shear_modulus_bounds_GPa": [127, 136], "universal_anisotropy_index": 0.37, "bulk_over_shear_modulus": 1.94, "young_moduli_along_x_y_z_GPa": [342, 342, 530], "linear_compressibilities_along_x_y_z_per_TPa": [1.36, 1.36, 1.21], "longitudinal_sound_speed_km_per_s": 11.6, "transverse_sound_speed_km_per_s": 6.41, "mean_sound_speed_km_per_s": 7.14, "debye_temperature_K": 973, "minimum_lattice_thermal_conductivity_W_per_m_K": 2.8}, "measured": ["The measured bulk modulus is 270 GPa (quoted by Xu et al., Physical Review B, 2011).", "The measured elastic constants are C₁₁ = 433 GPa, C₁₂ = 195 GPa, C₁₃ = 127 GPa, C₃₃ = 574 GPa and C₄₄ = 108 GPa, at room temperature, on a single crystal (quoted by Yousefpour and Bhattacharya, arXiv:2612.09144, 2026).", "The measured elastic constant C₆₆ is 119 GPa (quoted by Sevik and Bulutay, arXiv:cond-mat/0610176, 2006).", "Crystals usually soften as they warm, so a modulus that is measured at room temperature tends to lie below the true one at 0 K.", "Measured: C11 433 GPa (single crystal, Brillouin scattering).", "Measured: C11 438 GPa (β, ceramic, single-crystal constants from X-ray elastic constants via Kröner model, gas-pressure sintered, X-ray diffraction sin²ψ).", "Measured: C12 195 GPa (single crystal, Brillouin scattering).", "Measured: C13 120 GPa (β).", "Measured: C13 127 GPa (β, single crystal).", "Measured: C13 120 GPa (β, whiskers).", "Measured: C33 600 GPa (β, whiskers).", "Measured: C33 600 GPa (β, single crystal, single-crystal grains in sintered ceramic).", "Measured: C33 574 GPa (β, single crystal).", "Measured: C44 124 GPa (β).", "Measured: C44 124 GPa (β, whiskers).", "Measured on Si3N4 (phase not stated): Debye temperature 1248 K.", "Measured: Poisson's ratio 0.27 (ceramic, hot-pressed, 99-100% dense).", "Measured: Poisson's ratio 0.28 (ceramic, hot-pressed, average of commercial grades).", "Measured: Poisson's ratio 0.25 (ceramic, gas-pressure sintered, 95-99% dense).", "Measured: Young's modulus 310 GPa (ceramic, hot-pressed, Si3N4 > 95%).", "Measured: Young's modulus 310 GPa (β, ceramic, isotropic polycrystal).", "Measured: Young's modulus 300 GPa (β, ceramic).", "Measured: bulk modulus 270 GPa (equation of state).", "Measured: bulk modulus 234 GPa (β).", "Measured: density 3200 kg/m³ (β).", "Measured: density 3.21 g/cm³ (ceramic, 298 K, hot-pressed with 1% MgO, buoyancy).", "Measured: longitudinal speed of sound 10600 m/s, or 10.6 km/s (β, ceramic, sintered, acicular grains in fine-grained matrix).", "Measured: longitudinal speed of sound 10.6 km/s (β, ceramic, sintered, acicular grains in fine-grained matrix).", "Measured: longitudinal speed of sound 10600 m/s (β, ceramic, sintered, acicular grains in fine-grained matrix).", "Measured: shear modulus 120 GPa (β, ceramic, sintered with 2 wt% Al2O3 and 6 wt% Y2O3, over 99.5% dense).", "Measured: shear modulus 123 GPa (β).", "Measured on Si3N4 (phase not stated): transverse speed of sound 6204 m/s (ceramic).", "Measured on Si3N4 (phase not stated): transverse speed of sound 6.1 km/s (ceramic, 298 K, hot-pressed).", "Measured on Si3N4 (phase not stated): transverse speed of sound 6.3 km/s."], "ground_state": {"method": "r²SCAN", "program": "dft", "energy_above_hull_meV_per_atom": 0, "magnetic_order": "none"}, "run_times": {"this_property": ["r²SCAN relaxation in a fixed cell for the elastic constants, 4 runs (14 atoms, 160 k-points, 5 steps): 5 to 10 s each on one H100 GPU, summing to 28 s.", "r²SCAN relaxation in a fixed cell for the elastic constants (14 atoms, 160 k-points, 3 steps): 8 s on 4 vCPUs (Intel Xeon 6975P-C).", "Together these used 32 vCPU-seconds and 28 s of an H100."]}}